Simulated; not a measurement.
{"step": "AlI* → Al* + I*", "face": "NiAl(110)", "about": "Part of a network of reactions for the thermal atomic layer deposition of NiAl on itself. The slab was cut from the crystal at rev-vdW-DF2's lattice (a = 2.881 Å), and is 6.2 Å thick, with its lowest 50% of atoms held and Al and Ni outermost. In rev-vdW-DF2 it had the lowest surface energy of 8 endings of 5 low-index faces that aren't polar, each in its smallest cell, at chemical potentials midway between those of the film's equilibria with its two neighbouring solids. In rev-vdW-DF2's tests of this slab with Cl, CO and an adatom, a finer k-mesh than the energies' moved an energy of adsorption by up to 0.02 eV (1.2%), a wider cell (where the site was the same) by 0.01 eV (1.1%), and more held layers by 0.04 eV (2.9%), where the percentages are of those energies' mean size.", "method": "Plane-wave PAW DFT in our DFT code. rev-vdW-DF2 made the structures and vibrations, from starts that learned potentials proposed, and r²SCAN+rVV10, optB88-vdW and RPBE are single points on those structures. optB88-vdW is close kin to rev-vdW-DF2, so their agreement shows little, and RPBE has no dispersion, so it binds large fragments too weakly. A star marks what is adsorbed. Each fragment is alone in its cell on a clean face, where a film that grows is crowded and rough. Energies are electronic, with no zero-point energy unless they say so. The slab is Al32Ni32, with its lowest 32 atoms held, in a cell of 0.94 nm² by 22.5 Å, with a dipole correction. Its k-mesh is 2×2 shifted for structures and 3×3 for energies, which are extrapolated from a Gaussian smearing of 0.2 eV. Each energy had a search for lower electronic states. rev-vdW-DF2's also tested for a magnet, and the other methods have spin only where it found one. Wavenumbers are with the slab held still, so by the reduced mass the stretch of a bond to one of its atoms is too low, by up to about half where that atom is much the lighter. Reactants and products are each at their lowest found, and apart, from runs that aren't among those timed here. Free molecules and solids were relaxed in rev-vdW-DF2 too, in cells and meshes of their own, and each method has one cutoff for them and the slab. Atoms count as bonded within 1.22 times the sum of their covalent radii plus 0.1 Å, and hollows of different stacking aren't told apart.", "search": "The learned potential PET-MAD began 18 scans and 40 guesses with the bonds half made, and refined the lowest, which it also tried at 24 other places. Another learned potential climbed from 32 copies of the lowest tops. DFT tried 3 of the lowest paths, and a lower one may exist. Moves between sites and conformers are taken to be faster than the step. One calculator jumped between all these structures, which is the likely cause of any warning on its trajectory's energy.", "known_errors": ["Against 15 barriers of small molecules on Ru, Rh, Ir and NiAl, derived from measurements (three are those of functionals that match molecular beams, one of them RPBE), the mean absolute error was 0.41 eV (46% of the mean size) in rev-vdW-DF2, 0.50 (55%) in r²SCAN+rVV10, 0.35 (39%) in optB88-vdW and 0.16 (18%) in RPBE. On average rev-vdW-DF2 put the 7 from the gas 0.56 eV (77%) too low, the 5 splittings on the surface 0.29 eV (31%) too low and the 3 recombinations 0.28 eV (22%) too high. In rev-vdW-DF2, 29 differences between them of over 0.2 eV (0.87 on average) were 58% off, and 86% had the right sign. So rev-vdW-DF2 missed our pass mark (0.2 eV and 25%, with differences under 50% off and 85% right in sign). RPBE met it. Trends between faces are barely tested. No measured case had a halogen, a precursor or a large ligand, or was on Mo or a silicide.", "In all 26 whole reactions that were checked against tabulated enthalpies (of metal halides, carbonyls and RuO₄), all four methods put the way from the gaseous precursor to the film too far uphill, by a mean 1.6 to 1.9 eV a molecule (47% to 57% of the mean size). Their spread doesn't show this error, and how it's shared among the steps is unknown.", "A random 162 steps were searched again on PET-MAD alone, about three times as hard and from another seed. In rev-vdW-DF2 its top was over 0.1 eV lower (about 14% of a typical barrier) in 24, and that much higher in 11. Only 10 of the lower ones were converged saddles that lead to the products, and those were at most 0.5 eV lower.", "As a test of the program alone, VASP made r²SCAN+rVV10 single points on the same structures for 1099 steps of smaller fragments without spin. Its barriers differed from our DFT code's by a mean 0.004 eV (0.6% of their mean size), and by at most 0.03."], "outcome": "The top is a saddle that was converged on DFT's forces, with a negative curvature along its mode. DFT relaxations from its two sides gave the structures before and after it. Those could stop at 0.05 eV/Å, so either may be a shelf and no true minimum.", "top_above_the_reactants_eV": {"rev-vdW-DF2": 0.65, "r²SCAN+rVV10": 0.8, "optB88-vdW": 0.68, "RPBE": 0.96, "range": "0.31 eV, 40% of their mean size (0.15 eV without RPBE)"}, "top_above_the_free_molecule_eV": {"rev-vdW-DF2": -1.77, "r²SCAN+rVV10": -2.15, "optB88-vdW": -1.68, "RPBE": -1.09, "range": "1.06 eV, 63% of their mean size (0.47 eV without RPBE)", "signs": "agree"}, "reaction_energy_eV": {"rev-vdW-DF2": 0.5, "r²SCAN+rVV10": 0.57, "optB88-vdW": 0.56, "RPBE": 0.87, "range": "0.37 eV, 59% of their mean size (0.07 eV without RPBE)", "signs": "agree"}, "rates": {"about": "By transition-state theory, at kT/h over the highest in free energy of the top and the two sides, with no tunnelling, diffusion or count of equivalent paths. Where two fragments meet, a constant is per site, and is to be multiplied by both coverages. The adsorbate's atoms vibrate harmonically on a rigid slab, with imaginary modes and those under 50 cm⁻¹ raised to that, which understates the entropy of what is loosely bound.", "°C": [200, 300, 400], "forward": {"rev-vdW-DF2_zero_point_change_to_the_top_eV": -0.02, "rev-vdW-DF2_prefactor_over_the_top_at_300_°C_per_s": "2.6e+12", "log10_rate_constant_per_s": {"rev-vdW-DF2": [5.7, 6.9, 7.7], "r²SCAN+rVV10": [4.0, 5.5, 6.5], "optB88-vdW": [5.4, 6.6, 7.5], "RPBE": [2.3, 4.1, 5.3], "range": [3.4, 2.8, 2.4], "range_without_RPBE": [1.7, 1.4, 1.2]}}, "backward": {"rev-vdW-DF2_zero_point_change_to_the_top_eV": 0.0, "rev-vdW-DF2_prefactor_over_the_top_at_300_°C_per_s": "1.7e+12", "log10_rate_constant_per_s": {"rev-vdW-DF2": [10.6, 10.9, 11.1], "r²SCAN+rVV10": [9.8, 10.2, 10.5], "optB88-vdW": [11.0, 11.2, 11.4], "RPBE": [11.3, 11.5, 11.6], "range": [1.5, 1.3, 1.1], "range_without_RPBE": [1.2, 1.0, 0.9]}}, "from_the_gas": {"about": "Of an ideal gas that is trapped at every collision, and then either leaves or takes this step, on 15 sites a nm².", "collisions_per_site_and_s_at_10_Pa": [6500.0, 5900.0, 5500.0], "log10_chance_per_collision": {"rev-vdW-DF2": [0.0, 0.0, 0.0], "r²SCAN+rVV10": [0.0, 0.0, 0.0], "optB88-vdW": [0.0, 0.0, 0.0], "RPBE": [0.0, 0.0, 0.0], "range": [0.0, 0.0, 0.0], "range_without_RPBE": [0.0, 0.0, 0.0]}}}, "in_rev-vdW-DF2": {"apart": {"AlI*": "Al to 2 Al and 2 Ni", "Al*": "Al to 2 Al and 2 Ni", "I*": "I to 2 Al and 2 Ni"}, "along_the_path": {"before": {"eV_against_the_top_on_the_structures_mesh": -0.6, "parting_Al1–I2_Å": 2.48, "bonded": "Al to 2 Al and 2 Ni"}, "top": {"eV_against_the_top_on_the_structures_mesh": 0.0, "parting_Al1–I2_Å": 2.98, "bonded": "Al to 2 Al and 2 Ni; I to 1 Al and 1 Ni"}, "after": {"eV_against_the_top_on_the_structures_mesh": -0.16, "parting_Al1–I2_Å": 3.93, "bonded": "Al to 2 Al and 2 Ni; I to 2 Al and 2 Ni"}}, "at_the_top": {"bonds_to_the_slab_Å": {"Al1–Ni(s)": [2.39, 2.41], "Al1–Al(s)": [2.78, 2.89], "I2–Al(s)": [2.85], "I2–Ni(s)": [2.97]}, "own_bonds_Å": {"Al1–I2": 2.98}, "bader_charge_e": 0.32, "bader_charges_e": {"Al1": 0.86, "I2": -0.54}, "work_function_eV": {"clean": 4.89, "with_it": 4.63}, "d_band_centre_of_the_bonded_atoms_when_clean_eV": -1.53, "largest_move_of_a_slab_atom_Å": 0.14, "wavenumbers_cm-1": "29i 22 82 136 163 229", "structure_Å": "Al1 0.00 0.00 1.82; I2 2.62 -1.22 2.51; Al(s) -1.86 1.22 -0.02; Al(s) 1.55 -1.24 -0.13; Ni(s) 0.66 1.19 -0.15; Ni(s) -0.96 -1.14 -0.08; Ni(s) 4.03 -1.16 -0.11"}}, "notes": ["No barrier was sought between the gas and its adsorbed state."], "run_times": ["a search for a fragment's poses with the learned potential PET-MAD (66 atoms): 98 s on 16 vCPUs (AMD EPYC).", "a search for a step's saddles with the learned potential PET-MAD (66 atoms): 559 s on 16 vCPUs (AMD EPYC).", "rev-vdW-DF2 search for a saddle and its ends in our DFT code, with the learned potential PET-MAD choosing the steps, 2 runs (66 atoms): 248 to 454 s each on 16 vCPUs (AMD EPYC).", "rev-vdW-DF2 relaxation of a slab in our DFT code (64 atoms): 23 s on 16 vCPUs (AMD EPYC).", "rev-vdW-DF2 single point on a slab in our DFT code, with a search for lower electronic states, 3 runs (64 to 66 atoms): 11 to 235 s each on 16 vCPUs (AMD EPYC).", "r²SCAN+rVV10 single point on a slab in our DFT code, with a search for lower electronic states, 2 runs (64 to 66 atoms): 71 to 129 s each on 16 vCPUs (AMD EPYC).", "optB88-vdW single point on a slab in our DFT code, with a search for lower electronic states, 2 runs (64 to 66 atoms): 18 to 50 s each on 16 vCPUs (AMD EPYC).", "RPBE single point on a slab in our DFT code, with a search for lower electronic states, 2 runs (64 to 66 atoms): 17 s each on 16 vCPUs (AMD EPYC).", "searches for saddles and their ends with a learned potential, and not DFT (66 atoms): 19 s on one shared H100.", "rev-vdW-DF2 force constants of an adsorbate by finite differences in our DFT code (66 atoms): 128 s on 16 vCPUs (AMD EPYC)."]}